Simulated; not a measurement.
{"material": "amorphous SiO₂/largely crystalline HfO₂ with an oxide layer of 50% Ba and 50% Sr", "family": "dipole layers between amorphous silica and largely crystalline hafnia", "design": {"dopant": "Ba", "codopant": "Sr", "share": 50}, "added_cations_1e14_per_cm2": {"Ba": 3.63, "Sr": 3.63}, "method": "Learned potentials made this structure. NEP89 quenched the two films, and PET-MAD relaxed them, and then, with every mass set to 25 u, melted the middle of the stack at 5000 K, held it at 3200 K for 4.5 ps, cooled it to 1400 K in 9 ps and then to 100 K, and relaxed it. r²SCAN at 500 eV (PAW, Γ point, dipole correction) then relaxed it for up to 12 steps, towards 0.12 eV/Å. Atoms tagged 0 stayed where the potentials put them, and those tagged 2 moved as one body. The undoped stacks' and crystalline oxides' values were calculated beforehand in the DFT code, with the same PAW files. A threshold shift is the vacuum step of a blank, which is the same stack with a layer of HfO₂, less this stack's.", "check_against_measurements": "This method missed its check: for six elements, differences between mean shifts were 0.32 V off, where 0.25 was allowed and predicting no change gives 0.44. That supports a large change's direction, and not its size. The other quantities are unchecked. No measured shift was compared for Ba. Measured with Sr alone, in other stacks: the most negative of five caps of unknown dose (Kirsch et al., Applied Physics Letters, 2008), whose shifts were 0.25 to 0.6 V in size (Sivasubramani et al., VLSI Symposium 2007).", "limits": "There is no silicon channel, gate metal or fixed charge, and the layer was put at the interface by hand. The potentials have no explicit long-range electrostatics. PET-MAD's energies favour large dipoles more than r²SCAN's do, so it probably exaggerates differences between layers. The slab's free faces can set its gap. The melt's height is fixed by an assumed volume for each oxide, which the added thickness mostly repeats.", "note": "This is one small glass. Its step scatters from glass to glass by 0.6 to 1.2 V, depending on the layer, so only the mean of many is a prediction. A state's shares are as the DFT code divides it among the atoms, and another division would give other shares.", "zero_of_the_shifts": "The blank only adds HfO₂ to HfO₂, which should shift nothing, yet its vacuum step lies 0.26 ± 0.05 V from that of the stack with no layer, for an unknown cause. So the zero of these shifts is unsure by about that much, and those from the blank were mostly more negative than the measured ones.", "threshold_shift_of_all_cells_V": {"mean": -1.174, "standard_error": 0.09, "cells": 127, "mean_from_the_stack_with_no_layer": -0.912}, "r2SCAN": {"vacuum_step_hafnia_less_silica_eV": -0.741, "slab_gap_eV": 3.926, "highest_filled_state_shares": {"O": 0.95, "Si": 0.02, "Hf": 0.01, "Sr": 0.01, "Ba": 0.01}, "lowest_empty_state_shares": {"O": 0.43, "Si": 0.0, "Hf": 0.55, "Sr": 0.0, "Ba": 0.01}, "threshold_shift_V": -0.936, "largest_force_left_eV_per_angstrom": 0.108, "dopants": {"Ba": {"effective_coordination_number": 5.17, "oxygen_bond_angstrom": 2.724, "share_of_its_oxygens_on_Si": 0.37, "share_of_its_oxygens_on_Hf": 0.68}, "Sr": {"effective_coordination_number": 5.53, "oxygen_bond_angstrom": 2.51, "share_of_its_oxygens_on_Si": 0.52, "share_of_its_oxygens_on_Hf": 0.62}}, "Si_O_Si_bridges": 41, "oxygens_on_one_Si": 14, "O_O_bonds": 0}, "structure_from_the_learned_potentials": {"cell_angstrom": [10.5, 10.5, 29.0], "elements": "O O O O Si O O Si Si Si O O Si O O O O Si Si O O O O O Si Si O Si O O O O O Si Si Si O Si Si Si Si O O O O O O Si O O O O O O O O O O Si Si Si O O Si O O Si O O O Si O O O Hf O O Hf O O O Hf O O Hf O Hf Hf O O O O Hf Hf Hf O O O Hf Hf O O O O O O O Hf Hf Hf Hf O O Hf Hf O O O O Hf O O Hf Hf O Hf O Hf O O O Hf O O O O O O Hf O O O O O Sr Ba O Ba O O Sr O O O Sr Ba Sr Ba O O", "tags": "0100101111100111011011101001101010000000011100100110101000010000011011102121121212222122211211122112222222111111122211111211211212121212222212111111111111111111", "positions_angstrom": [[6.782, 2.084, 7.261], [3.411, 7.044, 14.899], [2.41, 1.189, 8.059], [6.141, 0.869, 5.022], [4.325, 6.035, 14.057], [6.708, 7.78, 6.29], [5.887, 7.653, 11.481], [10.43, 1.162, 11.314], [10.01, 5.414, 9.513], [7.379, 8.189, 11.98], [10.142, 2.541, 12.174], [4.824, 8.987, 5.143], [7.979, 6.825, 6.708], [4.17, 3.425, 9.583], [4.599, 6.027, 9.841], [10.351, 7.042, 9.843], [10.348, 5.186, 7.944], [2.365, 0.493, 9.511], [8.723, 7.309, 9.595], [9.706, 1.882, 7.664], [1.324, 1.226, 10.488], [7.62, 8.037, 15.335], [8.402, 5.69, 9.757], [5.014, 4.557, 7.459], [4.804, 2.072, 10.296], [10.426, 5.354, 6.328], [1.465, 5.712, 5.876], [10.368, 4.215, 12.355], [2.079, 9.406, 9.161], [2.702, 5.34, 8.154], [0.131, 4.555, 10.706], [10.083, 3.88, 5.772], [9.222, 5.769, 16.117], [9.359, 0.531, 8.498], [7.016, 2.098, 5.649], [4.957, 0.007, 5.75], [5.346, 5.989, 5.2], [6.513, 0.741, 8.118], [1.21, 9.049, 7.782], [5.143, 7.518, 5.81], [9.977, 2.309, 6.118], [7.14, 9.62, 12.692], [2.36, 9.618, 12.501], [4.013, 4.513, 14.521], [9.336, 6.486, 5.833], [7.905, 10.429, 8.137], [3.802, 0.742, 10.154], [2.366, 6.455, 7.027], [0.948, 1.643, 5.783], [8.186, 7.126, 12.835], [6.101, 1.379, 9.534], [7.331, 5.355, 6.897], [5.882, 6.308, 14.431], [8.602, 1.874, 5.309], [6.308, 4.938, 11.69], [1.222, 7.476, 7.572], [6.362, 3.542, 5.248], [3.753, 7.246, 6.673], [2.174, 0.802, 6.463], [5.326, 6.09, 11.348], [5.979, 4.816, 6.178], [10.334, 9.829, 8.057], [5.356, 10.391, 7.348], [4.13, 4.898, 8.775], [1.809, 9.721, 6.434], [4.055, 6.161, 12.43], [4.036, 4.014, 16.061], [3.577, 0.885, 5.642], [9.356, 0.924, 10.088], [1.09, 4.833, 13.161], [1.044, 9.795, 13.44], [8.545, 7.534, 8.028], [7.63, 5.525, 22.152], [7.962, 4.618, 18.946], [2.378, 6.644, 22.448], [2.872, 9.098, 18.701], [4.505, 2.443, 15.864], [9.38, 1.393, 22.45], [6.338, 10.493, 16.659], [7.628, 8.051, 21.96], [9.017, 4.651, 13.136], [4.128, 4.06, 23.548], [4.12, 2.804, 21.965], [5.879, 8.017, 23.911], [2.378, 1.395, 22.45], [7.331, 6.914, 18.083], [5.881, 6.643, 22.443], [4.128, 9.31, 23.546], [2.381, 5.21, 23.978], [2.665, 3.784, 19.423], [9.406, 1.968, 20.235], [0.626, 8.051, 21.962], [7.501, 8.055, 19.796], [0.794, 2.62, 19.54], [7.622, 2.887, 19.85], [5.882, 5.209, 23.972], [0.627, 2.801, 21.967], [5.883, 6.728, 20.344], [7.023, 9.822, 14.757], [5.88, 1.393, 22.448], [9.38, 2.766, 23.92], [2.376, 8.017, 23.918], [5.879, 10.457, 23.975], [2.38, 10.459, 23.976], [4.128, 0.278, 22.156], [7.628, 2.801, 21.964], [8.128, 9.813, 19.206], [7.896, 6.023, 14.515], [9.389, 5.938, 18.124], [4.098, 2.437, 19.85], [3.963, 7.95, 19.761], [4.147, 6.472, 18.329], [5.641, 8.986, 19.155], [0.629, 9.306, 23.547], [7.63, 9.305, 23.545], [9.38, 10.456, 23.976], [7.358, 2.125, 17.962], [1.194, 0.321, 14.702], [5.64, 3.863, 19.824], [6.372, 0.27, 18.58], [9.263, 7.062, 19.974], [7.63, 0.276, 22.158], [5.977, 5.429, 18.68], [6.554, 2.473, 16.097], [9.378, 8.014, 23.914], [2.136, 5.552, 18.553], [4.525, 1.246, 18.377], [7.631, 4.059, 23.545], [6.093, 1.452, 20.359], [9.378, 5.208, 23.974], [2.659, 4.53, 16.764], [0.63, 4.058, 23.551], [2.334, 1.434, 20.364], [5.878, 2.768, 23.916], [0.742, 6.812, 17.774], [0.63, 0.274, 22.157], [0.631, 5.523, 22.158], [2.378, 2.768, 23.922], [9.381, 6.642, 22.445], [4.12, 8.053, 21.962], [0.247, 4.493, 18.796], [4.128, 5.527, 22.157], [7.629, 1.34, 14.802], [2.392, 6.688, 20.28], [7.212, 3.024, 12.653], [10.265, 2.186, 15.541], [0.754, 1.608, 17.92], [1.707, 7.215, 11.723], [10.387, 10.477, 12.394], [5.109, 9.608, 14.612], [4.63, 10.107, 12.312], [5.353, 4.498, 16.971], [0.571, 8.3, 13.832], [7.276, 3.982, 15.103], [1.066, 6.417, 15.201], [0.492, 9.29, 19.528], [5.313, 7.786, 16.355], [3.188, 0.173, 16.433], [8.133, 8.437, 10.529], [5.16, 2.074, 11.834]]}, "structure_after_r2SCAN": {"cell_angstrom": [10.5, 10.5, 29.0], "elements": "O O O O Si O O Si Si Si O O Si O O O O Si Si O O O O O Si Si O Si O O O O O Si Si Si O Si Si Si Si O O O O O O Si O O O O O O O O O O Si Si Si O O Si O O Si O O O Si O O O Hf O O Hf O O O Hf O O Hf O Hf Hf O O O O Hf Hf Hf O O O Hf Hf O O O O O O O Hf Hf Hf Hf O O Hf Hf O O O O Hf O O Hf Hf O Hf O Hf O O O Hf O O O O O O Hf O O O O O Sr Ba O Ba O O Sr O O O Sr Ba Sr Ba O O", "tags": "0100101111100111011011101001101010000000011100100110101000010000011011102121121212222122211211122112222222111111122211111211211212121212222212111111111111111111", "positions_angstrom": [[6.782, 2.084, 7.261], [3.43, 6.828, 14.843], [2.41, 1.189, 8.059], [6.141, 0.869, 5.022], [4.355, 5.856, 13.977], [6.708, 7.78, 6.29], [5.95, 7.573, 11.396], [10.443, 1.086, 11.286], [9.993, 5.34, 9.504], [7.429, 8.117, 11.898], [10.197, 2.433, 12.197], [4.824, 8.987, 5.143], [7.979, 6.825, 6.708], [4.156, 3.425, 9.579], [4.622, 6.034, 9.801], [10.378, 6.95, 9.856], [10.348, 5.186, 7.944], [2.38, 0.477, 9.501], [8.766, 7.269, 9.576], [9.706, 1.882, 7.664], [1.328, 1.2, 10.462], [7.679, 7.845, 15.217], [8.396, 5.662, 9.724], [5.014, 4.557, 7.459], [4.798, 2.076, 10.291], [10.426, 5.354, 6.328], [1.465, 5.712, 5.876], [10.403, 4.111, 12.28], [2.097, 9.391, 9.149], [2.702, 5.34, 8.154], [0.088, 4.38, 10.617], [10.083, 3.88, 5.772], [9.283, 5.516, 15.918], [9.359, 0.531, 8.498], [7.016, 2.098, 5.649], [4.957, 0.007, 5.75], [5.346, 5.989, 5.2], [6.513, 0.741, 8.118], [1.21, 9.049, 7.782], [5.143, 7.518, 5.81], [9.977, 2.309, 6.118], [7.185, 9.558, 12.57], [2.385, 9.569, 12.43], [4.043, 4.306, 14.324], [9.336, 6.486, 5.833], [7.905, 10.429, 8.137], [3.817, 0.732, 10.129], [2.366, 6.455, 7.027], [0.948, 1.643, 5.783], [8.214, 7.018, 12.727], [6.104, 1.389, 9.532], [7.331, 5.355, 6.897], [5.907, 6.105, 14.368], [8.602, 1.874, 5.309], [6.346, 4.836, 11.582], [1.222, 7.476, 7.572], [6.362, 3.542, 5.248], [3.753, 7.246, 6.673], [2.174, 0.802, 6.463], [5.385, 6.019, 11.288], [5.979, 4.816, 6.178], [10.334, 9.829, 8.057], [5.356, 10.391, 7.348], [4.13, 4.898, 8.775], [1.809, 9.721, 6.434], [4.118, 6.075, 12.361], [4.038, 3.697, 15.823], [3.577, 0.885, 5.642], [9.344, 0.932, 10.078], [1.136, 4.775, 13.018], [1.04, 9.702, 13.338], [8.545, 7.534, 8.028], [7.68, 5.182, 21.907], [8.023, 4.301, 18.718], [2.428, 6.301, 22.203], [2.936, 8.762, 18.456], [4.498, 2.14, 15.55], [9.43, 1.05, 22.204], [6.386, 10.292, 16.459], [7.678, 7.708, 21.714], [9.046, 4.55, 13.033], [4.178, 3.717, 23.303], [4.17, 2.461, 21.72], [5.928, 7.674, 23.666], [2.428, 1.052, 22.205], [7.371, 6.587, 17.849], [5.93, 6.3, 22.198], [4.177, 8.966, 23.301], [2.431, 4.867, 23.733], [2.702, 3.483, 19.217], [9.458, 1.652, 19.997], [0.675, 7.708, 21.717], [7.537, 7.736, 19.554], [0.85, 2.298, 19.322], [7.677, 2.583, 19.624], [5.931, 4.866, 23.727], [0.676, 2.458, 21.722], [5.923, 6.406, 20.096], [7.09, 9.629, 14.62], [5.929, 1.05, 22.203], [9.429, 2.422, 23.675], [2.426, 7.674, 23.673], [5.928, 10.114, 23.73], [2.429, 10.116, 23.731], [4.178, -0.065, 21.911], [7.678, 2.458, 21.719], [8.17, 9.49, 18.957], [7.918, 5.851, 14.385], [9.444, 5.625, 17.929], [4.149, 2.152, 19.613], [4.008, 7.611, 19.528], [4.192, 6.138, 18.092], [5.684, 8.668, 18.898], [0.678, 8.963, 23.302], [7.679, 8.962, 23.3], [9.429, 10.113, 23.731], [7.417, 1.831, 17.753], [1.117, 0.232, 14.588], [5.708, 3.562, 19.621], [6.419, -0.029, 18.378], [9.306, 6.753, 19.734], [7.679, -0.067, 21.913], [6.025, 5.104, 18.443], [6.548, 2.214, 15.921], [9.428, 7.671, 23.669], [2.187, 5.226, 18.312], [4.588, 0.997, 18.118], [7.68, 3.716, 23.3], [6.137, 1.126, 20.123], [9.427, 4.865, 23.729], [2.653, 4.174, 16.53], [0.679, 3.714, 23.306], [2.399, 1.11, 20.118], [5.927, 2.425, 23.671], [0.79, 6.521, 17.592], [0.679, -0.069, 21.912], [0.68, 5.18, 21.913], [2.427, 2.425, 23.676], [9.43, 6.299, 22.2], [4.17, 7.71, 21.717], [0.297, 4.149, 18.51], [4.177, 5.184, 21.912], [7.676, 1.15, 14.627], [2.443, 6.356, 20.039], [7.263, 2.88, 12.542], [10.223, 2.127, 15.444], [0.827, 1.284, 17.708], [1.823, 7.159, 11.632], [10.384, 10.332, 12.274], [5.179, 9.362, 14.455], [4.664, 10.08, 12.259], [5.336, 4.1, 16.794], [0.616, 8.191, 13.717], [7.302, 3.758, 14.979], [1.07, 6.274, 15.054], [0.54, 8.954, 19.282], [5.341, 7.644, 16.244], [3.089, -0.033, 16.276], [8.202, 8.427, 10.479], [5.14, 2.053, 11.83]]}, "run_times": ["melt and quench of 2 cells with the learned potential PET-MAD, 64 runs (160 atoms): 2,020 to 5,320 s each on 4 vCPUs (AMD EPYC, Intel Xeon).", "r²SCAN relaxation, 127 runs (160 atoms): 115 to 1,219 s each on 16 vCPUs (AMD EPYC, Intel Xeon).", "HSE06 single point, 4 runs (160 atoms): 393 to 486 s each on 16 vCPUs (AMD EPYC)."]}